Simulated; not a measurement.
{"formula": "Zn2ScSbO6", "space_group": "R3", "property": "Seebeck coefficient against doping and temperature", "of": {"carriers": "holes"}, "method": {"name": "Boltzmann equation at a constant relaxation time, on r²SCAN's bands with spin–orbit coupling", "program": "The DFT code and BoltzTraP2 26.3.1", "known_error": "In our only tests with gaps over 1 eV in r²SCAN, on three oxides and TiCoSb, whose gaps reach 2.2 eV, it fell short of all 14 measured coefficients, typically by a third."}, "notes": ["BoltzTraP2 interpolated the bands from 142 k-points that symmetry leaves distinct, and misses further points near the edges by about 1 meV.", "Each mass is that of one parabolic band with as many holes and the same conductivity or Seebeck coefficient.", "The values without an axis are for grains of all orientations side by side.", "While one sign of carrier conducts, the coefficient depends on how the relaxation time changes with energy, and not on its length. The second set of values has scattering in proportion to the density of states, which in doped crystals missed measurements by more, nearly always falling short, and sometimes had the wrong sign.", "Doping only moves the Fermi level in the static crystal's bands, which is crude at 10²¹ per cm³. Phonon drag and polarons are left out, and whether the crystal can be so doped or so heated isn't calculated.", "The remaining notes are on the crystal's structure and ground state.", "The gap in r²SCAN is typically 20 to 30% too narrow, by our tests."], "caution": "Some of these results are doubtful; see the notes after them.", "structure": {"cell": {"a": 5.23, "c": 14.038}, "sites": [["Zn", "3a", 0, 0, 0], ["Zn", "3a", 0, 0, 0.4947], ["Sc", "3a", 0, 0, 0.2173], ["Sb", "3a", 0, 0, 0.7124], ["O", "9b", 0.0327, 0.3396, 0.7845], ["O", "9b", 0.0414, 0.6777, 0.2891]], "relaxed_in": "r²SCAN", "starting_structure": "a calculated one, made by putting other elements into a structure from the Materials Project or the Crystallography Open Database and relaxing it with the learned potential PET-OMat"}, "values": {"net_doping_per_cm3": [1e+18, 1e+19, 1e+20, 1e+21], "seebeck_coefficient_microvolt_per_K": {"300 K": [755, 557, 360, 170], "600 K": [827, 629, 430, 234], "900 K": [860, 662, 464, 265]}, "seebeck_coefficient_with_scattering_by_density_of_states_microvolt_per_K": {"300 K": [694, 496, 303, 128], "600 K": [777, 579, 381, 187], "900 K": [818, 620, 422, 224]}, "seebeck_coefficient_by_axis_microvolt_per_K": {"a": {"300 K": [750, 552, 355, 165], "600 K": [822, 623, 425, 229], "900 K": [857, 658, 460, 262]}, "c": {"300 K": [769, 571, 373, 183], "600 K": [839, 641, 443, 245], "900 K": [868, 670, 471, 273]}}, "conductivity_over_relaxation_time_1e18_per_ohm_m_s": {"300 K": [0.0067, 0.067, 0.67, 6.8], "600 K": [0.006, 0.06, 0.6, 5.8], "900 K": [0.0048, 0.048, 0.48, 4.6]}, "conductivity_over_relaxation_time_by_axis_1e18_per_ohm_m_s": {"a": {"300 K": [0.0073, 0.073, 0.73, 7.3], "600 K": [0.0063, 0.063, 0.63, 6.1], "900 K": [0.005, 0.05, 0.49, 4.7]}, "c": {"300 K": [0.0054, 0.054, 0.54, 5.8], "600 K": [0.0054, 0.054, 0.54, 5.4], "900 K": [0.0046, 0.046, 0.46, 4.5]}}, "fermi_level_below_the_valence_band_top_eV": {"300 K": [-0.16, -0.1, -0.03, 0.04], "600 K": [-0.37, -0.25, -0.13, -0.01], "900 K": [-0.62, -0.44, -0.26, -0.07]}, "conductivity_mass_in_electron_masses": {"300 K": [4.2, 4.2, 4.2, 4.1], "600 K": [4.7, 4.7, 4.7, 4.8], "900 K": [5.8, 5.8, 5.9, 6.1]}, "seebeck_mass_in_electron_masses": {"300 K": [7.6, 7.6, 7.6, 7.4], "600 K": [6.6, 6.6, 6.6, 6.4], "900 K": [5.7, 5.7, 5.7, 5.5]}, "highest_power_factor_over_relaxation_time_1e10_W_per_m_K2_s": {"300 K": 20, "600 K": 32, "900 K": 33}, "doping_at_that_power_factor_per_cm3": {"300 K": 1e+21, "600 K": 1e+21, "900 K": 1e+21}, "seebeck_coefficient_at_that_power_factor_microvolt_per_K": {"300 K": 170, "600 K": 234, "900 K": 265}, "gap_of_these_bands_eV": 3.34}, "ground_state": {"method": "r²SCAN", "program": "dft", "energy_above_hull_meV_per_atom": 8, "magnetic_order": "none"}, "notes_on_the_results": {"notes": ["The bands have a gap of 3.34 eV, against a gap of 3.35 eV without spin–orbit coupling.", "Within 0.3 eV of their top, the valence bands have maxima at Γ (one valley), at Γ (one valley, 0.02 eV lower) and at a point near k = (0.29, 0.23, 0.63) (6 valleys, 0.25 eV lower). Here k is in the reciprocal axes of the conventional cell. Valleys with a barrier of under 15 meV between them count as one.", "The highest power factor is sought among the dopings of 10¹⁷ to 10²¹ per cm³ that give the coefficient the carriers' own sign, and leave the Fermi level within 0.5 eV of the gap. At 300, 600 and 900 K it is still rising at one of those limits."]}, "run_times": {"this_property": ["r²SCAN+SOC single point with band energies, 3 runs (10 atoms, 98 k-points): from 14 s (bands at 28 k-points) to 27 s (bands at 78 k-points) on 16 vCPUs (Intel Xeon), summing to 56 s.", "BoltzTraP2, band interpolation and Boltzmann transport (10 atoms, 16 bands, 142 irreducible k-points): 9 s on 4 vCPUs (AMD EPYC).", "BoltzTraP2, band interpolation and search for valleys (10 atoms, 16 bands, 142 irreducible k-points): 3 s on 4 vCPUs (Intel Xeon).", "Together these used 16 vCPU-minutes."]}}